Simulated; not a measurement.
{"formula": "PuPoO4", "space_group": "I4_1/amd", "property": "orbital make-up of the electronic states", "method": {"name": "r²SCAN+U (U = 1 eV on Pu), with Löwdin's projections of the states", "program": "dft", "known_error": "We haven't tested it with a U on an f shell, and without a U another choice of orbitals often changes a share by 10 to 60% of itself, and typically moves a centre by 0.1 eV, or by 0.3 for an early metal's d and 0.7 for a metal's p."}, "notes": ["The DFT code projects the states on free atoms' orbitals, made orthogonal by Löwdin's method, and our own script averages over energy, so counts and shares are approximate.", "A shell's centre is the mean energy of the middle 80% of its filled states, over all its element's atoms, and its marks are the means around their 10% and 90% points. Its count includes its share of the bonds, so a formally empty shell has one too.", "What a shell has below the lowest energy that is counted, as in the 2s bands of N, O and F, is left out, so its count can be short.", "Energies are from the valence-band top, and states are counted down to −12 eV. A shell may have gaps between its marks, so its centre is a mean and needn't be a level. Weight in a distant band can pull a mark far out, and the centre too.", "The U lowers the filled states of the shell that it acts on and raises the empty ones, so these figures depend on its size.", "In reality the 5f states of Pu are much changed by spin–orbit coupling and by correlation, which are left out, so their figures are only a rough guide.", "The shares of the highest filled and the lowest empty state are means over any states that are degenerate with them. Those within 0.3 eV can differ, since a flatter band nearby can outweigh that state.", "The rest of the states lies in shells that aren't named, such as most elements' outer s, or in no orbital, as between the atoms. Most metals' empty p shells aren't projected on, so their neighbours' counts and shares take in part of that weight.", "The d shell of Pu is wide enough to take in part of the neighbours' states, so its weight in the filled states can be too high.", "These states are calculated without spin–orbit coupling, which would split Po 6p.", "The remaining notes are on the crystal's structure and ground state.", "Nearly all the compounds of Po from which the hull is built are copies of like elements' compounds, so a missing competing phase is likelier than usual.", "r²SCAN+U can choose the wrong magnetic order, or give one to a crystal that really has none."], "caution": "The crystal's structure or ground state is in some doubt; see the notes after the results.", "structure": {"origin_choice": 2, "cell": {"a": 5.429, "c": 10.848}, "sites": [["Pu", "4a", 0, 0.75, 0.125], ["Po", "4b", 0, 0.25, 0.375], ["O", "16f", 0.2494, 0, 0]], "relaxed_in": "r²SCAN+U (U = 1 eV on Pu)", "starting_structure": "a calculated one, made by putting other elements into a structure from the Materials Project or the Crystallography Open Database, with its cell estimated from like compounds, by learned potentials and a fit to DFT's volumes"}, "values": {"filled_shells": {"Pu 6d": {"electrons_per_atom": 1.3, "centre_eV": -3.88, "lower_mark_eV": -6.0, "upper_mark_eV": -1.9}, "Pu 5f": {"electrons_per_atom": 4.7, "centre_eV": -1.66, "lower_mark_eV": -3.3, "upper_mark_eV": -0.6}, "Po 6p": {"electrons_per_atom": 1.6, "centre_eV": -5.2, "lower_mark_eV": -6.2, "upper_mark_eV": -3.0}, "O 2p": {"electrons_per_atom": 4.8, "centre_eV": -3.0, "lower_mark_eV": -5.4, "upper_mark_eV": -1.3}}, "shares_within_0.3_eV_of_the_valence_band_top_percent": {"O 2p": 56, "Pu 5f": 33, "Pu 6d": 1, "the rest": 9}, "shares_within_0.3_eV_of_the_conduction_band_bottom_percent": {"Pu 5f": 91, "O 2p": 6, "Pu 6d": 1, "Po 6p": 1, "the rest": 2}, "shares_of_the_highest_filled_state_percent": {"O 2p": 56, "Pu 5f": 36, "Pu 6d": 1, "the rest": 8}, "shares_of_the_lowest_empty_state_percent": {"Pu 5f": 95, "Pu 6d": 2, "Po 6p": 1, "O 2p": 1, "the rest": 1}, "other_spins_edge_below_the_valence_band_top_eV": 0.45, "other_spins_edge_above_the_conduction_band_bottom_eV": 0.98, "top_and_bottom_have_opposite_spins": false}, "ground_state": {"method": "r²SCAN+U", "program": "dft", "energy_above_hull_meV_per_atom": 39, "magnetic_order": "ferromagnetic"}, "notes_on_the_results": {"notes": ["The remaining notes are on the crystal's structure and ground state.", "The ground state's moments on plutonium are the spins alone, without the orbital moments that spin–orbit coupling brings. The real moments on plutonium, and their order, may be quite different, or they may vanish.", "An order of the f orbitals shifts atoms by up to 0.04 Å, which is averaged out in the structure that is given.", "The electrons with a U may settle in several states, and this is the lowest that a search found in this cell."]}, "run_times": {"this_property": ["r²SCAN+U single point with density of states (12 atoms, 5×5×5 k-mesh, 12×12×12 k-mesh for the density of states, spin-polarised): 85 s on 16 vCPUs (AMD EPYC)."]}}